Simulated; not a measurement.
{"formula": "Sc8P4S3", "space_group": "C2/m", "property": "optical response and colour of a metal", "method": {"name": "r²SCAN", "program": "dft", "known_error": "In our tests on 21 metals, its reflectance near 633 nm missed the measured one by 4 percentage points in the median, but by 19 to 28 in copper, TiN and AuAl₂, and in an earlier test by 38 in VN."}, "notes": ["The spectrum is that of independent particles, without local fields or spin–orbit coupling. The free electrons' damping isn't calculated, but taken as 0.1 eV. The transitions between bands are smeared by 0.1 eV, and their lifetimes, which would smooth peaks and dips, are left out.", "A reflectance is a flat surface's at normal incidence, and the colour is that of its mirror reflection in daylight. They and ε are means over polarisations. The film is free-standing and has that mean ε, and the sunlight is AM1.5G. The sphere is far smaller than the wavelength, and a value for a range is a mean over photon energy. The dip is the lowest clear local minimum from 390 to 750 nm, and its place is only rough.", "The lowest plasmon is taken as the first energy at which ε₁ rises through zero with an ε₂ under 2, or under 5 if that zero is sharp. The strongest peak of energy loss can lie far higher. Over 8 eV ε₁ often grazes zero, so the plasmon can be many eV wide, and another zero could have counted. Its energy hasn't been tested against measurement."], "structure": {"cell": {"a": 10.465, "b": 10.478, "c": 7.399, "beta": 134.86}, "sites": [["Sc", "4g", 0, 0.2457, 0], ["Sc", "4h", 0, 0.2536, 0.5], ["Sc", "4i", 0.2465, 0, 0.4887], ["Sc", "4i", 0.249, 0, 0.0029], ["P", "2a", 0, 0, 0], ["P", "2d", 0, 0.5, 0.5], ["P", "4e", 0.25, 0.25, 0], ["S", "2c", 0, 0, 0.5], ["S", "4f", 0.25, 0.25, 0.5]], "relaxed_in": "r²SCAN", "starting_structure": "a calculated one from the Alexandria database"}, "values": {"unscreened_plasma_energy_of_free_electrons_eV": 3.04, "least_unscreened_plasma_energy_over_polarisations_eV": 2.9, "polarisation_of_plasmon_and_onset": "none, as they are those of the mean ε", "lowest_plasmon_eV": 18.14, "interband_onset_eV": null, "reflectance_percent": {"450 nm": 31, "550 nm": 29, "633 nm": 24, "650 nm": 25}, "permittivity_at_633_nm": {"ε1": 2.9, "ε2": 5.1}, "dip_in_reflectance": {"wavelength_nm": 630, "reflectance_percent": 24}, "interband_ε2": {"0.5 eV": 43, "0.75 eV": 20, "1 eV": 20, "1.25 eV": 12, "1.5 eV": 8.2, "2 eV": 5.1, "3 eV": 8.3, "5 eV": 6.9}, "colour_CIELAB": {"L*": 60, "a*": -1, "b*": -4, "C*": 5}, "sunlight_absorbed_by_an_opaque_piece_percent": 56, "daylight_through_a_10_nm_film_percent": 53, "width_of_hyperbolic_range_eV": 0.0, "absorption_of_a_small_sphere_in_water_um2_per_um3": {"400 to 700 nm": 16, "700 to 1350 nm": 14}, "mean_interband_ε2_from_800_to_2500_nm": 18}, "ground_state": {"method": "r²SCAN", "program": "dft", "energy_above_hull_meV_per_atom": 20, "magnetic_order": "none"}, "notes_on_the_results": {"notes": ["The free electrons' plasma energy is 3.04 eV (3.2 at 17° from a, 3.0 along b and 2.9 at 28° from c). The mean ε₁ first rises through zero at 1.77 eV, but with an ε₂ of 5.9 that is too damped to count as a plasmon. The lowest zero that is sharp, or has little loss, is the plasmon at 18.14 eV.", "Up to 8 eV, the mean ε₂ of the transitions between bands has a local peak of 9.1 at 3.6 eV. It is already over 1 at 0.3 eV, the lowest energy that is looked at, so no onset is given. A clear window, in which it stays under 1 just above the plasmon, is looked for only where the plasmon lies under 5 eV.", "At 633 nm, depending on the polarisation, the reflectance runs from 21 to 26%, a contrast of 5 points.", "Between 0.5 and 5 eV, a small sphere of it in water absorbs with its most prominent peak at 1.73 eV, where its cross-section for each volume is 24 μm² per μm³ and ε is −0.66 + 5.5i for the polarisation that absorbs most. By 5 eV that cross-section has risen further, to 50. The sphere's plasmon needs ε₁ near −3.5 and a small ε₂.", "From 5.88 eV to 7.49 eV, ε₁ is negative for one polarisation and positive for another, and that is the widest of several such stretches. But to count as hyperbolic it has to be larger in size than ε₂ in both, and no such range is 0.05 eV wide. Within that stretch it comes nearest at 6.40 eV, where ε is −0.54 + 6.1i at 32° from a and 0.43 + 5.7i at 12° from c."]}, "run_times": {"this_property": ["r²SCAN single point with independent-particle optics (15 atoms, 6×6×6 k-mesh, 188 bands, k·p interpolation between the k-points): 56 s on 16 vCPUs (AMD EPYC)."]}}